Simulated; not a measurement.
{"formula": "Ta2Al3", "space_group": "C2/m", "property": "electric field gradients and quadrupole couplings", "method": {"name": "r²SCAN", "program": "dft", "known_error": "In our tests on 74 crystals, 83 quadrupole couplings of various elements lay typically 10% from the measured ones, and within 25% four times in five, though small ones can be far off."}, "notes": ["The gradients are for atoms at rest. Vzz is the tensor's principal value of largest size. A coupling is the size of eQVzz/h, for the isotope's tabulated quadrupole moment Q (Stone, IAEA, INDC(NDS)-0833, 2021). A site's number counts its element's sites in the structure's order.", "Spin–orbit coupling is left out, which can move the gradients at and beside Ta. In our tests it moved some heavy elements' by next to nothing, and Bi's in Bi₂Se₃ by over half."], "caution": "Some of these results are doubtful; see the notes after them.", "values": {"sites": {"Ta": {"Vzz_1e21_V_per_m2": -24.1, "asymmetry": 0.21, "isotope": "181Ta", "quadrupole_coupling_size_MHz": 1851, "highest_NQR_line_MHz": 395}, "Al1": {"Vzz_1e21_V_per_m2": 3.84, "asymmetry": 0.41, "Vzz_axis": "at 86° to its shortest bond (to Ta)", "isotope": "27Al", "quadrupole_coupling_size_MHz": 13.6, "highest_NQR_line_MHz": 3.96}, "Al2": {"Vzz_1e21_V_per_m2": -0.79, "asymmetry": 0.36, "Vzz_axis": "along its bonds to Al and Ta", "isotope": "27Al", "quadrupole_coupling_size_MHz": 2.8, "highest_NQR_line_MHz": 0.82}}}, "structure": {"cell": {"a": 9.387, "b": 3.671, "c": 6.472, "beta": 132.62}, "sites": [["Ta", "4i", 0.4041, 0, 0.621], ["Al", "2a", 0, 0, 0], ["Al", "4i", 0.1977, 0, 0.7958]], "relaxed_in": "r²SCAN", "starting_structure": "a calculated one from the Alexandria database"}, "ground_state": {"method": "r²SCAN", "program": "dft", "energy_above_hull_meV_per_atom": 74, "magnetic_order": "none"}, "notes_on_the_results": {"notes": ["By Löwdin's projections, Al1's p orbital along the axis of Vzz holds 0.58 electrons, and the two across it 0.80 each on average; Al2's p orbital along the axis of Vzz holds 0.78 electrons, and the two across it 0.75 each on average. These counts move charge from anions to cations, so they compare only between sites with like neighbours, and to about 0.03 electron. In our tests such counts followed large changes of a gradient, but not always those of about 10%.", "At Ta, a coarser mesh of k-points may change the gradient by up to a quarter, or by 0.04 × 10²¹ V/m² where it is small."]}, "run_times": {"this_property": ["r²SCAN single point with electric field gradients, 2 runs (5 atoms): 7 s (2,430 k-points) and 9 s (4,840 k-points) on 16 vCPUs (AMD EPYC).", "r²SCAN single point (5 atoms, 1,176 k-points): 14 s on 4 vCPUs (AMD EPYC).", "Together these used 5.2 vCPU-minutes."]}}